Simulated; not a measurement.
{"formula": "Y2Cu2O5", "space_group": "Pna2_1", "property": "Bader charges", "method": {"name": "r²SCAN, with Bader's analysis of the density", "program": "our DFT code", "known_error": "In our tests on over 100 crystals, our DFT code's and VASP's mean charges of an element differed by 0.01 e in the median, and by about 0.3 e at most, in perchlorates, where our DFT code's match a calculation with all the electrons."}, "notes": ["Sites are numbered by element in the order of the structure's list, and are given only where an element's atoms differ by 0.05 e or more.", "A Bader charge is not an oxidation state: in a salt it's usually smaller, and in an alloy it also counts how the atoms share the space.", "Our own script averages the atoms' charges, and gives any maximum of the density on a bond between two like atoms of a non-metal or metalloid to those atoms.", "The remaining notes are on the crystal's structure and ground state.", "r²SCAN can choose the wrong magnetic order, or give one to a crystal that really has none."], "caution": "The crystal's structure or ground state is in some doubt; see the notes after the results.", "values": {"mean_charges_e": {"Y": 2.24, "Cu": 1.1, "O": -1.34}, "charges_of_unlike_sites_e": {"O1": -1.39, "O2": -1.3, "O3": -1.29, "O4": -1.39, "O5": -1.3}, "mean_basin_volumes_Å3": {"Y": 12.5, "Cu": 11.5, "O": 14.0}}, "structure": {"cell": {"a": 10.804, "b": 3.506, "c": 12.451}, "sites": [["Y", "4a", 0.0429, 0.2203, 0], ["Y", "4a", 0.2074, 0.2196, 0.328], ["Cu", "4a", 0.0116, 0.34, 0.7161], ["Cu", "4a", 0.2378, 0.1557, 0.6124], ["O", "4a", 0.075, 0.7265, 0.3545], ["O", "4a", 0.0725, 0.2776, 0.5666], ["O", "4a", 0.1248, 0.3466, 0.1641], ["O", "4a", 0.1753, 0.7233, 0.9742], ["O", "4a", 0.1768, 0.2165, 0.7624]], "relaxed_in": "r²SCAN", "starting_structure": "a measured one from the Crystallography Open Database"}, "ground_state": {"method": "r²SCAN", "program": "our DFT code", "energy_above_hull_meV_per_atom": 31, "magnetic_order": "antiferromagnetic"}, "notes_on_the_results": {"notes": ["The remaining notes are on the crystal's structure and ground state.", "Without a U, the gap in r²SCAN of a compound with moments on an open d shell can be several times too narrow."]}, "run_times": {"this_property": ["Our DFT code, r²SCAN single point with Bader charges (36 atoms, 108 k-points, spin-polarised): 2.1 min on 16 vCPUs (AMD EPYC)."]}}